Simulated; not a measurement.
{"formula": "Tl6SeS2", "space_group": "P31m", "property": "Bader charges", "method": {"name": "r²SCAN+rVV10, with Bader's analysis of the density", "program": "our DFT code", "known_error": "In our tests on over 100 crystals, our DFT code's and VASP's mean charges of an element differed by 0.01 e in the median, and by about 0.3 e at most, in perchlorates, where our DFT code's match a calculation with all the electrons."}, "notes": ["A Bader charge is not an oxidation state: in a salt it's usually smaller, and in an alloy it also counts how the atoms share the space.", "Our own script averages the atoms' charges, and gives any maximum of the density on a bond between two like atoms of a non-metal or metalloid to those atoms.", "The values leave out spin–orbit coupling.", "The remaining notes are on the crystal's structure and ground state.", "The gap in r²SCAN+rVV10 is typically 20 to 30% too narrow, by our tests.", "With spin–orbit coupling a gap in r²SCAN+rVV10 is usually too narrow, so it needn't be nearer the real one than the gap without."], "caution": "The crystal's structure or ground state is in some doubt; see the notes after the results.", "values": {"mean_charges_e": {"Tl": 0.47, "Se": -0.87, "S": -0.96}, "mean_basin_volumes_Å3": {"Tl": 29.9, "Se": 31.6, "S": 27.2}}, "structure": {"cell": {"a": 7.103, "c": 6.068}, "sites": [["Tl", "3c", 0.2884, 0, 0], ["Tl", "3c", 0.6056, 0, 0.451], ["Se", "1a", 0, 0, 0.6058], ["S", "2b", "1/3", "2/3", 0.7739]], "relaxed_in": "r²SCAN+rVV10", "starting_structure": "a calculated one, made by putting other elements into a structure from the Materials Project or the Crystallography Open Database and relaxing it with the learned potential PET-OMat"}, "ground_state": {"method": "r²SCAN+rVV10", "program": "our DFT code", "energy_above_hull_meV_per_atom": 0, "magnetic_order": "none"}, "notes_on_the_results": {"notes": ["The remaining notes are on the crystal's structure and ground state.", "The crystal's relaxation moved far from the starting structure."]}, "run_times": {"this_property": ["Our DFT code, r²SCAN+rVV10 single point with Bader charges (9 atoms, 150 k-points): 49 s on 4 vCPUs (Intel Xeon)."]}}